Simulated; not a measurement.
{"formula": "MnFe3P2", "space_group": "Pmc2_1", "property": "magnetic ground state among collinear orders", "method": {"name": "r²SCAN", "program": "dft", "known_error": "On metals of V to Ni other than oxides and halides in our tests, it told rightly whether a magnet has a net moment or is an antiferromagnet in 82 of 96, made strong magnets' net moments 14% too large on average, and gave moments to 13 of 22 that have no magnetic order. Its competing phases and elements may have used any of our builds. Put on one zero, their energies agreed within 0.13 meV per atom in nine of ten, but about one magnetic run in fifty ended in another state."}, "notes": ["The moments are spins alone, and a site's is that within a sphere whose radius is about 0.4 of its atom's shortest bond.", "A label such as Fe1 counts that element's sites, in the structure's order.", "Moments that are too large can reverse the polarisation's sign, as they do in iron.", "r²SCAN puts the magnetic metals Cr, Fe and Co too low in energy beside many of their compounds, so one that has been made can seem unstable, most of all where that element is among its competing phases.", "In our tests r²SCAN made most magnetic metals' net moments too large, a few by over half. A weak moment can be several times too large, and even a large one may not be real."], "caution": "Some of these results are doubtful; see the notes after them.", "values": {"magnetic_order": "ferromagnetic", "kind_of_order_is_decided_in_this_method": true, "net_moment_μB_per_formula_unit": 7.1, "magnetisation_T": 1.22, "site_moments_μB": {"Mn": 3.26, "Fe1": 0.77, "Fe2": 0.54, "Fe3": 2.79, "P1": -0.03, "P2": -0.07}, "spin_polarisation_at_fermi_level_percent": -73, "list_of_orders": [{"order": "parallel spins", "energy_meV_per_magnetic_atom": 0}, {"order": "spins opposed in none of the Fe1–Fe2 pairs at 2.63 Å, none of the Fe1–Fe3 pairs at 2.66 Å and half of the Fe2–Fe3 pairs at 2.69 Å", "energy_meV_per_magnetic_atom": 49}, {"order": "spins opposed in half of the Fe1–Fe3 pairs at 2.66 Å (1.3 to 2.7 μB on only 2/3 of the Fe)", "energy_meV_per_magnetic_atom": 53}, {"order": "spins opposed in all of the Fe1–Fe2 pairs at 2.63 Å, none of the Fe1–Fe3 pairs at 2.66 Å and half of the Fe2–Fe3 pairs at 2.69 Å (1.1 to 2.6 μB on Fe)", "energy_meV_per_magnetic_atom": 74}]}, "structure": {"cell": {"a": 3.495, "b": 6.593, "c": 5.899}, "sites": [["Mn", "2a", 0, 0.0781, 0], ["Fe", "2a", 0, 0.3158, 0.3706], ["Fe", "2b", 0.5, 0.1871, 0.6709], ["Fe", "2b", 0.5, 0.4229, 0.0435], ["P", "2a", 0, 0.3744, 0.7431], ["P", "2b", 0.5, 0.1243, 0.2986]], "relaxed_in": "r²SCAN", "starting_structure": "a guess, made by putting other elements into another crystal's structure, and relaxing or resizing it with learned potentials"}, "ground_state": {"method": "r²SCAN", "program": "dft", "energy_above_hull_meV_per_atom": 27}, "notes_on_the_results": {"notes": ["By their coarse meshes of k-points, the list's energies can be several meV off.", "The polarisation is averaged over about 0.1 eV, and is negative since it favours the minority spin.", "This is the lowest state found from 45 collinear starts. The list's distances and energies, per Mn or Fe atom, are from rougher runs with fewer k-points, on the structure relaxed from parallel spins. With the two compared states relaxed and with the full k-points, the best other state (spins opposed in half of the Fe1–Fe2 pairs at 2.63 Å, half of Fe1–Fe3 at 2.66 Å and none of Fe2–Fe3 at 2.69 Å) lies 38 meV per Mn or Fe atom higher. The list leaves out further states, from +57 up.", "The best other state, which lay at +57 meV per Mn or Fe atom in the rougher runs, has relaxed into a structure that differs from the ground state's by a strain of up to 2.8% and shifts of up to 0.06 Å. A start with parallel spins that is relaxed from there reaches no clearly lower form."]}}